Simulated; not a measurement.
{"formula": "MnCoNiIn", "space_group": "F-43m", "property": "plasma frequency and Fermi velocity", "method": {"name": "r²SCAN", "program": "The DFT code and BoltzTraP2 26.3.1", "known_error": "In our tests on 28 metals, its plasma frequencies missed the measured ones by 13% in the median and were mostly too high, most of all in the magnets Fe and FeSn, at 1.7 and 2.6 times the measured."}, "notes": ["BoltzTraP2 interpolated the bands from 145 irreducible k-points. The sums over the Fermi surface are at 300 K, without spin–orbit coupling. The plasma frequency is Drude's, unscreened. All electrons are taken to have one mean free path λ, which isn't calculated. Correlations that make electrons heavier are left out.", "These are the figures of the magnetic order that is given, and can change much with that order.", "The remaining notes are on the crystal's structure and ground state.", "r²SCAN puts the magnetic metals Cr, Fe and Co too low in energy beside many of their compounds, so one that has been made can seem unstable, most of all where that element is among its competing phases.", "r²SCAN can give a metal moments that are too large, or that the real one lacks, and can choose the wrong order."], "values": {"plasma_frequency_eV": 5.91, "rms_fermi_velocity_1e5_m_per_s": 7.61, "resistivity_times_mean_free_path_1e-16_ohm_m2": 11.8, "spin_polarisation_of_current_percent": 86}, "structure": {"cell": {"a": 6.009}, "sites": [["Mn", "4a", 0, 0, 0], ["Co", "4c", 0.25, 0.25, 0.25], ["Ni", "4d", 0.75, 0.75, 0.75], ["In", "4b", 0.5, 0.5, 0.5]], "relaxed_in": "r²SCAN", "starting_structure": "a calculated one from the Open Quantum Materials Database"}, "ground_state": {"method": "r²SCAN", "program": "dft", "energy_above_hull_meV_per_atom": 62, "magnetic_order": "ferromagnetic"}, "notes_on_the_results": {"notes": ["The mean plasma frequency is 5.70 eV for the majority spin and 1.59 eV for the minority spin, which add in squares. In these sums the two spins have 0.19 and 0.12 states per eV and atom, with root-mean-square velocities of 9.41 and 3.27 × 10⁵ m/s. With one relaxation time, the current's spin polarisation is 86%, in favour of the majority spin."]}, "run_times": {"this_property": ["r²SCAN single point with band energies, 3 runs (4 atoms, 16×16×16 k-mesh, spin-polarised): from 24 s (bands at 56 k-points) to 45 s (bands at 320 k-points) on 4 vCPUs (AMD EPYC), summing to 94 s.", "BoltzTraP2, band interpolation and Boltzmann transport, 2 runs (4 atoms, 6 bands): 10 s (145 irreducible k-points) and 11 s (56 irreducible k-points) on 4 vCPUs (AMD EPYC).", "Together these used 7.7 vCPU-minutes."]}}